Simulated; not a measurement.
{"formula": "Ge2P2S6", "space_group": "Pc", "property": "point defect", "of": {"defect": "Cl on S's site", "site": ["S", "2a", 0.4757, 0.4519, 0.276]}, "method": {"name": "r²SCAN+rVV10 supercell at one k-point, searched from several starting structures in PBEsol, corrected for its size, and set against HSE06's band edges", "program": "VASP 6.6.1, with our DFT code for the band edges and the permittivity, and pydefect 0.10.1 for the correction"}, "notes": ["The remaining notes are on the crystal's structure and ground state.", "The gap in r²SCAN+rVV10 is typically 20 to 30% too narrow, by our tests."], "caution": "Some of these results are doubtful; see the notes after them.", "values": {"host_band_gap_eV": 2.89, "stable_charges": [1, -1], "transition_levels": [{"charges": "+1/-1", "above_valence_band_eV": 1.31, "below_conduction_band_eV": 1.58}], "formation_energy_with_fermi_level_at_valence_band_top_eV": {"+1": -0.29, "-1": 2.33}, "formation_energy_with_fermi_level_in_mid_gap_eV": 0.89, "growth_for_these_energies": {"favours_the_defect": "most", "chemical_potentials_from_elements_at_0_K_eV": {"Cl": -1.33, "S": -0.36}, "in_equilibrium_with": ["the phases into which the crystal would decompose, in its place", "elemental P", "solid GeS₂ from the Materials Project", "solid PS (structure by analogy)", "solid GeCl₄ from the Materials Project"]}}, "structure": {"cell": {"a": 6.398, "b": 7.442, "c": 11.456, "beta": 123.29}, "sites": [["Ge", "2a", 0, 0.0947, 0], ["Ge", "2a", 0.4294, 0.3554, 0.4645], ["P", "2a", 0.8321, 0.1365, 0.2346], ["P", "2a", 0.8292, 0.3556, 0.3659], ["S", "2a", 0.0524, 0.4567, 0.8591], ["S", "2a", 0.2018, 0.0715, 0.3388], ["S", "2a", 0.4757, 0.4519, 0.276], ["S", "2a", 0.649, 0.0689, 0.7574], ["S", "2a", 0.6759, 0.2262, 0.0384], ["S", "2a", 0.9667, 0.2328, 0.5529]], "relaxed_in": "r²SCAN+rVV10", "starting_structure": "a guess, made by putting other elements into another crystal's structure, and relaxing or resizing it with learned potentials"}, "ground_state": {"method": "r²SCAN+rVV10", "program": "our DFT code", "energy_above_hull_meV_per_atom": 19, "magnetic_order": "none"}, "notes_on_the_results": {"notes": ["Charges from +1 to −1 were calculated, in a supercell of 60 atoms whose images lie 9.8 Å apart. There, at one mean-value k-point, away from Γ, VASP relaxed 13 defect structures with PBEsol, and then, with r²SCAN+rVV10, the best at each charge that the defect held. A relaxation stops, often at its first step in the second functional, once it is predicted to gain under 4 meV more in the first or 8 meV in the second, and that gain is counted. One that runs out of steps may have up to 50 meV left. The size correction (after Kumagai and Oba) uses a static permittivity of 9 to 21 by axis. Of three sites it is on the one that is lowest at a charge of +1, by 0.05 and 0.14 eV in PBEsol. Its other charges were started only there, and on another site its levels may differ. Of the six sites that S has, only three were calculated.", "Aligned by the mean electrostatic potential, HSE06's valence-band top lies 0.27 eV below r²SCAN+rVV10's, and its conduction-band bottom 0.27 eV above r²SCAN+rVV10's, whose gap is 2.35 eV with the supercell's settings. Unless it is said below, a deep level stays put while those edges move, so its depth changes by that edge's shift.", "The level (+1/−1) takes more than one electron at once (negative U), and there the charge 0 lies 0.19 eV higher with its hole self-trapped (and its self-interaction taken out).", "At a charge of +1, it has 1 P at 2.03 Å, where S had 1 P at 2.03 Å and 1 Ge at 2.44 Å (of which 1 Ge is now 3.56 Å away), and one Ge atom has moved 1.0 Å away from the defect's site. At a charge of −1, it has 1 Ge at 2.30 Å, where S had 1 P at 2.03 Å and 1 Ge at 2.44 Å (of which 1 P is now 3.13 Å away), and lies 1.1 Å off the site.", "These energies put the crystal 19 meV per atom above its competing phases of other formulas, which is within the functional's error, so it is taken as level with them, which narrows the chemical potentials' range or fixes them.", "The following capture's numbers are only for information, and aren't settled, since one of its two states is never stable. At a charge of 0 the defect can capture an electron from the conduction-band bottom, which frees 1.77 eV. The atoms then move, by 6.7 amu^½ Å in mass-weighted distance, and give 0.83 eV to phonons, so the emission peaks at 0.94 eV. Of that relaxation, 0.14 eV is the correction for the cell's size, mostly for the ions' polarisation beyond it. The motion and its forces are only those within the cell. By the forces that set off that motion, the phonons' mean energy is 28 meV, and so the Huang–Rhys factor is 29. That makes the band 0.36 eV wide at half its height in the cold, and 0.51 eV at 300 K. The two states' parabolas cross 0.26 eV up, which is the classical barrier to capture without light. Any error in HSE06's gap passes into these energies. This capture is at the level (0/−1), 1.12 eV above the valence-band top and 1.77 eV below the conduction-band bottom. That isn't among the levels above, since the state at a charge of 0 misses being stable by 0.19 eV where it comes nearest. In that state the hole traps itself. 32% of its orbital is on one P, with 18% on one Cl and 24% in all on two S nearby. The P's 2 bonds to S, of 2.08 Å, shorten by 0.06 Å, and its bond to P, of 2.27 Å, shortens by 0.05 Å. The P moves 0.27 Å relative to those neighbours. Of the atoms that hold it, one Cl and one S close from 4.74 to 4.14 Å.", "With the Fermi level at the valence-band top, the formation energy is 1.21 eV at a charge of 0. By these runs that charge is never stable.", "Cl₂ is taken as no richer than at 1000 K and 1 bar, and all else is at 0 K. With the Fermi level less than 0.29 eV above the valence-band top, or less than 0.56 eV below the conduction-band bottom, its energy is below zero, so it would form until it had pushed the Fermi level back.", "Only the nearest neighbours are listed, so longer bonds may be left out. HSE06 often makes so wide a gap too narrow, by a few tenths of an eV or, in the widest, by over 2 eV, so levels may lie further from one edge or both than is given, and one just inside the true gap may be missed. The edges' error also passes into the formation energies of charged states, and of those with a shallow or localised carrier."], "on_the_method": {"known_error": "Twenty donors' levels were 0.15 eV from measured ones on average, but the seven deeper than 0.1 eV were 0.4 off and the worst 1.4; formation energies were 0.5 eV off for Schottky and Frenkel pairs, nearly all in halides, and a like calculation of neutral oxygen vacancies was 0.8 eV off."}}, "run_times": {"this_property": ["Our DFT code, r²SCAN single point (20 atoms, 24 k-points): 17 s on 4 vCPUs (AMD EPYC).", "Our DFT code, r²SCAN single point (20 atoms, 90 k-points): 13 s on 16 vCPUs (AMD EPYC).", "Our DFT code, r²SCAN single point with band energies, 2 runs (20 atoms, 24 k-points): 14 s (bands at 33 k-points) and 28 s (bands at 75 k-points) on 16 vCPUs (AMD EPYC).", "Our DFT code, r²SCAN single point with band energies (20 atoms, 24 k-points, bands at 9 k-points): 22 s on 4 vCPUs (AMD EPYC).", "Our DFT code, HSE06 single point with band energies (20 atoms, 24 k-points, bands at 3 k-points): 5.4 min on 16 vCPUs (AMD EPYC).", "Our DFT code, r²SCAN single point with band energies (20 atoms, 54 k-points, bands at 4 k-points): 7 s on 16 vCPUs (AMD EPYC).", "Our DFT code, r²SCAN DFPT Γ-point phonons, permittivity and Born charges with their ground state (20 atoms, 36 k-points, further k-points of its own for the field's response): 91 s on 16 vCPUs (AMD EPYC).", "pydefect, finite-size charge corrections, 41 runs: 2 to 4 s each on 4 vCPUs (AMD EPYC), summing to 1.9 min.", "Its runs, timed or not, include those on the perfect crystal, and any on an element, but not those behind its hull of competing phases."]}}